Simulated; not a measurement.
{"formula": "La2CoCrO6", "space_group": "P2_1/c", "property": "Bader charges", "method": {"name": "r²SCAN+U (U = 2.3 eV on Co and 1 eV on Cr), with Bader's analysis of the density", "program": "our DFT code", "known_error": "In our tests on over 100 crystals, our DFT code's and VASP's mean charges of an element differed by 0.01 e in the median, and by about 0.3 e at most, in perchlorates, where our DFT code's match a calculation with all the electrons."}, "notes": ["A Bader charge is not an oxidation state: in a salt it's usually smaller, and in an alloy it also counts how the atoms share the space.", "Our own script averages the atoms' charges, and gives any maximum of the density on a bond between two like atoms of a non-metal or metalloid to those atoms.", "The remaining notes are on the crystal's structure and ground state.", "In our tests on oxides, the gap in r²SCAN with a U missed measured ones by 0.5 eV on average, and was about as often too wide as too narrow.", "r²SCAN+U can choose the wrong magnetic order, or give one to a crystal that really has none."], "structure": {"cell": {"a": 5.478, "b": 5.437, "c": 9.446, "beta": 125.35}, "sites": [["La", "4e", 0.2453, 0.0202, 0.7495], ["Co", "2a", 0, 0, 0], ["Cr", "2d", 0.5, 0, 0.5], ["O", "4e", 0.1886, 0.228, 0.4656], ["O", "4e", 0.2364, 0.7232, 0.4654], ["O", "4e", 0.3118, 0.0065, 0.2473]], "relaxed_in": "r²SCAN+U (U = 2.3 eV on Co and 1 eV on Cr)", "starting_structure": "a guess, made by putting other elements into another crystal's structure, and relaxing or resizing it with learned potentials"}, "values": {"mean_charges_e": {"La": 2.15, "Co": 1.56, "Cr": 1.85, "O": -1.28}, "mean_basin_volumes_Å3": {"La": 16.9, "Co": 7.1, "Cr": 7.3, "O": 11.1}}, "ground_state": {"method": "r²SCAN+U", "program": "our DFT code", "energy_above_hull_meV_per_atom": 0, "magnetic_order": "ferromagnetic"}, "run_times": {"this_property": ["Our DFT code, r²SCAN+U single point with Bader charges (20 atoms, 192 k-points, spin-polarised): 85 s on 16 vCPUs (AMD EPYC)."]}}